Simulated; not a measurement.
{"formula": "Ti", "space_group": "P6_3/mmc", "property": "relaxed structure and formation energy", "method": {"name": "r²SCAN", "program": "dft", "known_error": "On elements in our tests, it missed measured volumes by 1.5% on average."}, "notes": ["A learned potential took the relaxation's first steps, and DFT finished it. No distortion of lower symmetry was looked for, except any that an order of spins or orbitals brings, so the crystal may be unstable against one.", "The hull is built from a list of measured and predicted phases of these elements, in the same method. Most of those were relaxed by a learned potential and then loosely by DFT, which in a few left the potential's cell as it was.", "In our tests the cohesive energies of 22 transition metals missed by 0.4 eV per atom on average, and a compound carries its elements' errors in proportion.", "The states at the Fermi level are averaged over about 0.1 eV.", "A real form can lie above another if it is made at high pressure or temperature. DFT can also misrank two forms, as r²SCAN puts rutile above anatase, and hcp Co above bcc."], "values": {"formation_energy_eV_per_atom": 0.017, "energy_above_hull_meV_per_atom": 22, "cohesive_energy_eV_per_atom": 4.67, "band_gap_eV": 0.0, "states_at_fermi_level_per_eV_per_atom": 0.81, "unenhanced_sommerfeld_coefficient_mJ_per_K2_per_mol_of_atoms": 1.91, "density_g_per_cm3": 4.59, "volume_Å3_per_atom": 17.3, "magnetic_order": "none", "dimensions_of_bonding": 3, "is_polar": false, "nearest_neighbours_Å": {"Ti–Ti": 2.87}, "neighbours": {"Ti": "12 Ti (6 at 2.87 and 6 at 2.94 Å) [anticuboctahedron]"}}, "measured": ["Measured at an unlisted temperature: a = 2.950 Å and c = 4.686 Å (Acta Geologica Sinica 87, 1275, 2013; COD 9017383). The relaxed volume is 2.0% smaller.", "The measured positron lifetime in the perfect crystal is 145 ps, on an annealed sample (Brusa et al., Nuclear Instruments and Methods in Physics Research B, 2002).", "The measured bulk modulus is 106.4 GPa, at 20 °C, by resonant ultrasound spectroscopy, on a polycrystal (Ledbetter et al., Journal of Applied Physics, 2004).", "The measured isotropic shear modulus is 44 GPa, at 20 °C, by resonant ultrasound spectroscopy, on a polycrystal (Ledbetter et al., Journal of Applied Physics, 2004).", "The measured isotropic Young's modulus is 116 GPa, at 20 °C, by resonant ultrasound spectroscopy, on a polycrystal (Ledbetter et al., Journal of Applied Physics, 2004).", "The measured isotropic Poisson's ratio is 0.318, at 20 °C, by resonant ultrasound spectroscopy, on a polycrystal (Ledbetter et al., Journal of Applied Physics, 2004).", "The measured longitudinal speed of sound is 6.07 km/s, at room temperature (quoted by Wikipedia).", "The measured transverse speed of sound is 3.12 km/s, at room temperature (quoted by Wikipedia).", "The measured Debye temperature is 420 K, from the low-temperature heat capacity, on a polycrystal (Collings et al., Technical Report AFML-TR-72-171, 1972).", "The measured heat capacity is 25 J/(K·mol of atoms), at 298 K (quoted by the CRC Handbook of Chemistry and Physics, 2000).", "The measured standard entropy is 30.7 J/(K·mol of atoms), at 298 K (quoted by the CRC Handbook of Chemistry and Physics, 2000).", "The measured linear thermal expansion is 8.22 × 10⁻⁶/K, at 300 K, by X-ray diffraction, on a polycrystal (Nishiyama et al., arXiv:2609.33302, 2026).", "The measured linear thermal expansion is 6.51 × 10⁻⁶/K, along c, at 300 K, by X-ray diffraction, on a polycrystal (Nishiyama et al., arXiv:2609.33302, 2026).", "The measured linear thermal expansion is 9.37 × 10⁻⁶/K, in the basal plane, at 300 K, by X-ray diffraction, on a polycrystal (Nishiyama et al., arXiv:2609.33302, 2026).", "The measured Grüneisen parameter is 1.15, from expansion, compressibility and heat capacity (assessed by Murali et al., arXiv:1504.03537, 2015).", "The measured resistivity is 42 μΩ cm, at 293 K (quoted by Wikipedia).", "The measured superconducting critical temperature is 0.39 K (quoted by Chamorro et al., 2021).", "The measured Sommerfeld coefficient is 3.36 mJ/K² per mole of formula units, from the low-temperature heat capacity (quoted by Khuntia et al., arXiv:1809.08096, 2018).", "The measured work function is 4.33 ± 0.1 eV, at room temperature, by photoelectric yield, on a polycrystalline film (Eastman, Physical Review B, 1970).", "The measured quadrupole coupling of its Ti atoms is 9.25 MHz, for ⁴⁹Ti, at room temperature, by nuclear magnetic resonance, on a powder (Bastow, Zeitschrift für Naturforschung A, 2000).", "The measured elastic constants are C₁₁ = 162.4 GPa, C₁₂ = 92 GPa, C₁₃ = 69 GPa, C₃₃ = 180.7 GPa and C₄₄ = 46.7 GPa, at room temperature, on a single crystal (quoted by Yousefpour and Bhattacharya, arXiv:2612.09144, 2026).", "Measured: Sommerfeld coefficient 3.34 mJ/(K²·mol of atoms) (low-temperature calorimetry).", "Measured: Sommerfeld coefficient 3.32 mJ/(K²·mol of atoms) (normal state, critically selected value, low-temperature calorimetry).", "Measured: Sommerfeld coefficient 3.35 mJ/(K²·mol of atoms) (normal state, low-temperature heat capacity).", "Measured: cohesive energy 469.9 kJ/mol, or 4.87 eV per atom.", "Measured: cohesive energy 473 kJ/mol (298 K).", "Measured: cohesive energy 4.87 eV per atom (heat of atomization).", "Measured: density 4.54 g/cm³ (α (hcp), 293 K).", "Measured: density 4.54 g/cm³ (hexagonal).", "Measured: density 4.51 g/cm³ (hex).", "Measured: volume 17.64 Å³/atom (diffraction).", "Measured: volume 17.66 Å³/atom (diffraction)."], "structure": {"cell": {"a": 2.936, "c": 4.638}, "sites": [["Ti", "2c", "1/3", "2/3", 0.25]], "relaxed_in": "r²SCAN", "before_relaxation": {"source": "a measured one from the Crystallography Open Database", "space_group": "P6_3/mmc", "cell": {"a": 2.95, "c": 4.686}, "sites": [["Ti", "2c", "1/3", "2/3", 0.25]]}}, "notes_on_the_results": {"notes": ["The formation energy is relative to ω-Ti (lower in r²SCAN than its usual form).", "The crystal lies 22 meV per atom above another structure of this formula, one from the Materials Project in space group P6/mmm. That structure has a formation energy of −0.006 eV per atom and 17.2 Å³ per atom, and is listed with 3 atoms in its primitive cell. On its own mesh of k-points, that structure's gap is zero in r²SCAN (a full calculation may find another magnetic order). The Materials Project or the COD lists a sample in that space group.", "The relaxed crystal is itself among the listed phases, one from the Materials Project, and the Materials Project or the COD lists a sample in its space group.", "No lower state came from starting with parallel spins."]}, "run_times": {"relaxation_and_ground_state": ["r²SCAN single point, 3 runs (2 atoms): from 1 s (1,764 k-points, light settings) to 5 s (1,764 k-points, spin-polarised, light settings) on 4 vCPUs (AMD EPYC), summing to 8 s.", "r²SCAN relaxation, 2 runs (2 atoms): 9 s (3,179 k-points, 5 steps) and 38 s (7,406 k-points, 4 steps) on 4 vCPUs.", "r²SCAN single point with band energies (2 atoms, 1,521 k-points, bands at 424 k-points): 3 s on 4 vCPUs (AMD EPYC).", "Together these used 3.9 vCPU-minutes."]}}